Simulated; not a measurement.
{"formula": "Rh4BiSb12", "space_group": "Im-3", "property": "electric field gradients and quadrupole couplings", "method": {"name": "r²SCAN", "program": "dft", "known_error": "In our tests on 74 crystals, 83 quadrupole couplings of various elements lay typically 10% from the measured ones, and within 25% four times in five, though small ones can be far off."}, "notes": ["The gradients are for atoms at rest. Vzz is the tensor's principal value of largest size. A coupling is the size of eQVzz/h, for the isotope's tabulated quadrupole moment Q (Stone, IAEA, INDC(NDS)-0833, 2021).", "Spin–orbit coupling is left out, which can move the gradients at and beside Bi and Sb. In our tests it moved some heavy elements' by next to nothing, and Bi's in Bi₂Se₃ by over half."], "caution": "Some of these results are doubtful; see the notes after them.", "structure": {"cell": {"a": 9.379}, "sites": [["Rh", "8c", 0.25, 0.25, 0.25], ["Bi", "2a", 0, 0, 0], ["Sb", "24g", 0, 0.1535, 0.337]], "relaxed_in": "r²SCAN", "starting_structure": "a calculated one from the Alexandria database"}, "values": {"sites": {"Rh": {"Vzz_1e21_V_per_m2": -1.97, "asymmetry": 0.0}, "Bi": {"Vzz_1e21_V_per_m2": 0.0}, "Sb": {"Vzz_1e21_V_per_m2": -17.5, "asymmetry": 0.75, "Vzz_axis": "along ⟨100⟩", "isotope": "121Sb", "quadrupole_coupling_size_MHz": 229, "highest_NQR_line_MHz": 63.3}}}, "ground_state": {"method": "r²SCAN", "program": "dft", "energy_above_hull_meV_per_atom": 87, "magnetic_order": "none"}, "notes_on_the_results": {"notes": ["By Löwdin's projections, Sb's p orbital along the axis of Vzz holds 1.18 electrons, and the two across it 1.03 each on average. These counts move charge from anions to cations, so they compare only between sites with like neighbours, and to about 0.03 electron. In our tests an imbalance of under 0.2 electron followed the gradient poorly.", "At Rh, a coarser mesh of k-points may change the gradient by up to a quarter, or by 0.04 × 10²¹ V/m² where it is small."]}, "run_times": {"this_property": ["r²SCAN single point with electric field gradients (17 atoms, 8×8×8 k-mesh): 6 s on 16 vCPUs (AMD EPYC).", "r²SCAN single point with electric field gradients (17 atoms, 6×6×6 k-mesh): 11 s on 4 vCPUs (AMD EPYC).", "r²SCAN single point (17 atoms, 6×6×6 k-mesh): 19 s on 4 vCPUs (AMD EPYC).", "Together these used 3.6 vCPU-minutes."]}}